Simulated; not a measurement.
{"formula": "RaFe2Se4", "space_group": "I4/m", "property": "relaxed structure and formation energy", "method": {"name": "r²SCAN+rVV10", "program": "dft", "known_error": "On compounds with a large volume per atom in our tests, it missed measured formation enthalpies by 0.06 eV per atom and volumes by 1.7% on average."}, "notes": ["DFT took every step of the relaxation. No distortion of lower symmetry was looked for, except any that an order of spins or orbitals brings, so the crystal may be unstable against one.", "The values with spin–orbit coupling rest on a further run, with no atom moved and the spins started along c. All the others leave it out.", "The hull is built from a list of measured and predicted phases of these elements, in the same method. Most of those were relaxed by a learned potential and then loosely by DFT, which in a few left the potential's cell as it was.", "In our tests the cohesive energies of 22 transition metals missed by 0.4 eV per atom on average, and a compound carries its elements' errors in proportion.", "The formation energy is relative to bcc Ra, ferromagnetic bcc Fe and trigonal Se.", "Our list of phases has no other structure of this formula, so none was compared.", "Nearly all the compounds of Ra from which the hull is built are copies of like elements' compounds, so a missing competing phase is likelier than usual.", "Radium has no stable isotope, so this crystal is radioactive.", "Without a U, the gap in r²SCAN+rVV10 of a compound with moments on an open d shell can be several times too narrow.", "r²SCAN+rVV10 can choose the wrong magnetic order, or give one to a crystal that really has none."], "values": {"formation_energy_eV_per_atom": -1.011, "energy_above_hull_meV_per_atom": 0, "cohesive_energy_eV_per_atom": 4.2, "band_gap_eV": 1.08, "gap_is_direct": false, "least_direct_gap_eV": 1.31, "density_g_per_cm3": 5.99, "volume_Å3_per_atom": 25.89, "magnetic_order": "antiferromagnetic", "kind_of_order_is_decided_in_this_method": true, "net_moment_μB_per_formula_unit": 0.0, "formation_energy_with_spin_orbit_eV_per_atom": -1.009, "band_gap_with_spin_orbit_eV": 1.04, "dimensions_of_bonding": 3, "is_polar": false, "nearest_neighbours_Å": {"Fe–Se": 2.35, "Ra–Se": 3.52}, "neighbours": {"Ra": "12 Se (4 at 3.52 and 8 at 3.78 Å) [RaSe₁₂ cuboctahedron]", "Fe": "4 Se at 2.35 Å and 2 Fe at 2.76 Å [FeSe₄ tetrahedron]", "Se": "2 Fe at 2.35 Å (72° apart) and 3 Ra (1 at 3.52 and 2 at 3.78 Å)"}, "lowest_mixture_of_other_formulas": [{"formula": "RaFe2Se3", "space_group": "Amm2", "share_of_atoms": 0.429, "formation_energy_eV_per_atom": -1.076, "structure_is_by_analogy": true}, {"formula": "Ra4Fe3Se10", "space_group": "P2_1/c", "share_of_atoms": 0.304, "formation_energy_eV_per_atom": -1.295, "structure_is_by_analogy": true}, {"formula": "FeSe2", "space_group": "Pnnm", "share_of_atoms": 0.268, "formation_energy_eV_per_atom": -0.341, "structure_is_from": "the Materials Project"}], "energy_above_that_mixture_meV_per_atom": -65}, "structure": {"cell": {"a": 8.109, "c": 5.511}, "sites": [["Ra", "2a", 0, 0, 0], ["Fe", "4d", 0, 0.5, 0.25], ["Se", "8h", 0.2029, 0.383, 0]], "relaxed_in": "r²SCAN+rVV10", "before_relaxation": {"source": "a calculated one, made by putting other elements into a structure from the Materials Project or the Crystallography Open Database, with its cell estimated from like compounds, by learned potentials and a fit to DFT's volumes", "space_group": "I4/m", "cell": {"a": 8.226, "c": 5.472}, "sites": [["Ra", "2a", 0, 0, 0], ["Fe", "4d", 0, 0.5, 0.25], ["Se", "8h", 0.2042, 0.3771, 0]]}}, "notes_on_the_results": {"notes": ["Through its 12 Se, Ra shares faces with 2 Ra, edges with 8 Ra and 8 Fe, and corners with 8 Fe. Through its 4 Se, Fe shares edges with 4 Ra and 2 Fe, and corners with 4 Ra.", "The relaxed crystal is itself among the listed phases, one built by analogy with a form of BaFe₂Se₄.", "The band gap is indirect, from a point near k = (0.17, 0.46, 0.51) to the zone-boundary point k = (0.5, 0.5, 0). The least direct gap lies at the zone-boundary point k = (0.5, 0, 0.5). Here k is in the reciprocal axes of the conventional cell."]}, "run_times": {"relaxation_and_ground_state": ["r²SCAN+rVV10 single point, 6 runs (7 atoms): from 26 s to 2.1 min (both of those: 45 k-points, spin-polarised) on 4 vCPUs (Intel Xeon), summing to 6.6 min.", "r²SCAN+rVV10 single point, 9 runs (spin-polarised): from 19 s (14 atoms, 128 k-points) to 4.6 min (14 atoms, 128 k-points, light settings) on 16 vCPUs, summing to 9.7 min.", "r²SCAN+rVV10 relaxation, 4 runs (spin-polarised): from 45 s to 2.4 min (both of those: 7 atoms, 256 k-points, 6 steps) on 16 vCPUs, summing to 5.0 min.", "r²SCAN+rVV10 single point with band energies, 3 runs (7 atoms, 256 k-points, spin-polarised): from 19 s (bands at 62 k-points) to 43 s (bands at 56 k-points) on 16 vCPUs, summing to 1.7 min.", "r²SCAN+rVV10 single point with band energies (7 atoms, 32 k-points, bands at 10 k-points, spin-polarised): 64 s on 4 vCPUs (Intel Xeon).", "r²SCAN+rVV10+SOC single point with band energies (7 atoms, 32 k-points, bands at 10 k-points): 2.8 min on 4 vCPUs (Intel Xeon).", "Together these used 5.1 vCPU-hours."]}}